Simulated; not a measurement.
{"property": "core-level binding energies and their shifts (XPS)", "surface": "amorphous HfO₂ with 6.7 OH per nm²", "species": "SiCl4 (silicon tetrachloride), after a reaction on the surface. It is split into Cl3Si (bonded to the surface's O) and Cl (bonded to the surface's Hf). Within the adsorbate 1 Si–Cl bond opened. Within the slab 1 O–H bond opened and 1 O–H bond formed.", "structure_from": "r²SCAN+rVV10 in our DFT code relaxed it, after a search with a learned potential. That search was for the whole adsorbate and met this product on the way, so other products may lie lower, and the barrier to it wasn't calculated. In that functional it lies at -2.05 eV from the clean slab and the free adsorbate.", "series": ["Core levels of the products of the adsorption of the chlorosilanes on amorphous HfO₂ with 6.7 OH per nm², changing the number of Cl", "Core levels of the products of the adsorption of the methylchlorosilanes on amorphous HfO₂ with 6.7 OH per nm², changing the number of Cl", "Core levels of the products of the adsorption of the compounds SiX4 on amorphous HfO₂ with 6.7 OH per nm², changing the ligands", "Core levels of the products of the adsorption of the compounds MCl4 on amorphous HfO₂ with 6.7 OH per nm², changing the central atom M", "Core levels of the products of the adsorption of SiCl4 on hydroxylated amorphous oxides, changing the oxide", "Core levels of the products of the adsorption of SiCl4 on hydroxylated HfO₂, changing its form and face", "Core levels of the products of the adsorption of SiCl4 on amorphous HfO₂, changing how the surface is ended"], "slab": "The slab was cut from a glass that the learned potential PET-MAD-S 1.6 quenched from the melt, and that r²SCAN+rVV10 relaxed to zero stress. Its lower part is held, and carries three split water molecules. That potential placed the water, and annealed the slab, and r²SCAN+rVV10 then chose among several forms. Here its cell has 63 O, 28 Hf, 14 H, Si and 4 Cl in all, on 1.19 nm², which makes 0.84 of the added species per nm². This is one patch of 1.2 nm² of one glass, whose sites differ from each other and from other patches'.", "definition": "A binding energy is the energy that takes one electron out of that atom's core shell, with the other electrons relaxed and the nuclei held, as in the main line of an X-ray photoelectron spectrum (XPS). It counts from the clean face's vacuum level, with the substrate's own lines held where they are on the clean face, as spectra are aligned in practice. A measured spectrum counts from the sample's Fermi level, and so lies several eV lower, so it's the distances between the lines here, the substrate's included, that compare with one. A shift is this line less the other, so that a positive one is a higher binding energy. Its initial-state part is the change in the depth of the shell's Kohn–Sham level without a hole, and its final-state part is the rest, which is negative where the hole is better screened. Satellites, multiplets and vibrations are left out.", "method": "Plane-wave PAW DFT in VASP 6.6.1, in r²SCAN, HSE06 and PBEsol, all on that one structure, with a cutoff of 450 eV, real-space projectors, Gaussian smearing of 0.05 eV, the Γ point, and the Coulomb kernel cut off across the vacuum. The PAW files are O, Hf_sv_GW, H, Si_GW and Cl_GW. Each energy is the difference of two self-consistent total energies, with and without the hole (ΔSCF). The hole is spherical and has no spin, and the rest of the core is frozen. The runs have no spin. The electron leaves the slab. Our own classical correction turns the thin slab, with a hole in every cell, into a thick solid with one hole. It treats the hole as a charge in a layered dielectric (after Komsa and Pasquarello, Phys. Rev. Lett. 110, 095505, 2013), whose permittivity is the slab's own answer to a field in r²SCAN. With a hole the bands' fillings are held, with few or no empty bands, so VASP's warnings of too few bands and of their order are expected. The energy is minimised until a step gains under 3 meV, or for at most 16 steps (twice, if those still gain over 30), in PBEsol from the ground state's orbitals, and then in each other functional from the last one's. That aims at the state which grows out of the ground state, though where the hole pulls an empty level down, electrons can drift into it. Charges are Bader's, from critic2, and count the hole's own. They're only a rough guide to a shift, since a hole makes its atom's basin swell, and the border between two atoms of one element moves easily. So a species' gain of Bader electrons overstates what the hole draws from the slab, most of all where its atom is bonded to the surface. A bond here is a distance within about 0.4 Å of the sum of two covalent radii.", "scale": "The calculation gives only differences, so each functional is made to match one measured line of each element, which no shift depends on: Si 2p3/2 at 107.1 eV in SiH4 gas (our estimate from the 107.3 eV that Ozaki et al., 2016 give for Si 2p, which we take for the doublet's centre); Cl 2p3/2 at 207.39 eV in HCl gas (as given by Beach, 1985); Hf 4f7/2 at 14.2 eV from the Fermi level in hafnium (as given by the X-Ray Data Booklet), with HSE06 made to match r²SCAN on HfCl4 gas instead; O 1s at 539.9 eV in H2O gas (as given by Ozaki et al., 2016). ", "known_errors": "Our lab check was on OH, water and small molecules on oxides, half of them on TiO₂. r²SCAN missed 14 measured shifts between two lines of one element in one sample by 0.30 eV on average, or 11% of their mean size (HSE06 by 0.31 eV and PBEsol by 0.29 eV), and by 1.1 at most, and had the right sign in 14 of the 14 of 0.2 eV or more. It missed 4 distances between lines of unlike elements by 0.34 eV on average, or 0.16% (HSE06 by 0.26 eV and PBEsol by 0.53 eV), and by 0.5 at most. That met our own marks. It had no case like this one, with such a species on this sort of substrate, so these values' errors may be larger. A transition metal's own line in a compound is less sure: r²SCAN missed 6 measured shifts of Ti, Cr, Fe and Co between gases by 0.45 eV on average, or 18% (HSE06 by 0.30 eV). The scale of Hf is set in a metallic crystal, and carries over to other materials less well. On such scales r²SCAN's binding energies of gases were off from measurements by -0.1 to +0.1 eV for Sn, -1.2 to -0.3 eV for Ti, -1.1 to -0.3 eV for Cr, +0.3 to +0.4 eV for Fe and +0.2 to +0.9 eV for Co (at most 0.3%), and no other element was tested. A distance between such a line and another element's has that error too, and shifts between like compounds should be surer. On the molecules by which we chose the PAW files, r²SCAN's shifts differed on average from those of all-electron PySCF, whose whole core relaxes, by 0.18 eV for Si (7%; 6 molecules; 0.11 eV in the final-state part alone), 0.09 eV for Cl (3%; 7 molecules; 0.03 eV in the final-state part alone), 0.04 eV for Hf (2%; 3 molecules; 0.25 eV in the final-state part alone) and 0.03 eV for O (2%; 8 molecules; 0.05 eV in the final-state part alone). In tests on a few insulators and semiconductors, a line moved by 0.03 eV on average and 0.16 at most with the holes twice as far apart, at the same coverage (21 holes, in PBEsol); by 0.03 eV on average and 0.10 at most with a thicker slab (9 holes, in PBEsol); by 0.01 eV on average and 0.08 at most with a finer k-mesh (15 holes, in PBEsol); by 0.03 eV on average and 0.13 at most with a cutoff of 600 eV and exact projectors (9 holes, in r²SCAN). Between our thin slabs of one compound, the distance of the substrate's own lines from each other varies by up to about 0.4 eV (0.7 in SrTiO₃). No shift of a surface species from a free molecule was checked against measurements, and such a one also has the error of the face's vacuum level. The lines are for this coverage, and include the field of the species in the other cells. In three PBEsol tests outside metals, a quarter of the coverage moved a line by 0.14 to 0.37 eV, or 14 to 27% of the species' change to the vacuum level. A line also depends on its structure: bonds 0.02 Å shorter moved one molecule's Hf 4f by 0.22 eV.", "substrate": {"about": "Its own lines are of a hole on one atom near the clean slab's middle, which is only 6 Å under its outermost atoms, moved by their initial-state shifts to the mean of that element's atoms there.", "binding_energy_eV": {"Hf 4f7/2": {"r²SCAN": 20.53, "HSE06": 20.5, "PBEsol": 20.19}, "O 1s": {"r²SCAN": 534.35, "HSE06": 534.35, "PBEsol": 534.51}}, "standard_deviation_of_those_atoms'_levels_in_r²SCAN_eV": {"Hf": 0.2, "O": 0.3}, "electronic_permittivity_in_the_slab's_middle_in_r²SCAN": 4.4, "change_of_the_vacuum_level_from_the_clean_face's_in_r²SCAN_eV": 0.28}, "lines": [{"line": "Si 2p3/2", "atom": "Si1", "which_is": "Si in Cl3Si, bonded to 3 Cl, and to O of the surface", "atoms_like_it_with_itself": 1, "bond_lengths_ang": {"Cl": [2.04, 2.04, 2.05], "surface O": [1.59]}, "height_over_the_clean_face's_outermost_heavy_atom_ang": 0.1, "binding_energy_eV": {"r²SCAN": 108.03, "HSE06": 108.12, "PBEsol": 107.77}, "shifts": [{"from": "free SiCl4's Si bonded to 4 Cl", "eV": {"r²SCAN": -2.17, "HSE06": -2.16, "PBEsol": -2.22}, "initial-state_part_in_r²SCAN_eV": -1.23, "final-state_part_in_r²SCAN_eV": -0.94}], "in_r²SCAN": {"bader_charge_without_and_with_the_hole_e": [2.99, 2.64], "species'_gain_of_bader_electrons_with_the_hole": 0.29, "correction_for_the_hole's_images_already_included_eV": 2.93}}, {"line": "Cl 2p3/2", "atom": "Cl2", "which_is": "Cl, bonded to Hf of the surface", "atoms_like_it_with_itself": 1, "bond_lengths_ang": {"surface Hf": [2.59]}, "height_over_the_clean_face's_outermost_heavy_atom_ang": -1.1, "binding_energy_eV": {"r²SCAN": 202.2, "HSE06": 202.2, "PBEsol": 202.23}, "shifts": [{"from": "free SiCl4's Cl bonded to Si", "eV": {"r²SCAN": -4.51, "HSE06": -4.52, "PBEsol": -4.47}, "initial-state_part_in_r²SCAN_eV": -3.01, "final-state_part_in_r²SCAN_eV": -1.5}], "in_r²SCAN": {"bader_charge_without_and_with_the_hole_e": [-0.76, 0.02], "species'_gain_of_bader_electrons_with_the_hole": 0.19, "correction_for_the_hole's_images_already_included_eV": 2.67}}, {"line": "Cl 2p3/2", "atom": "Cl3", "which_is": "Cl in Cl3Si, bonded to Si", "atoms_like_it_with_itself": 3, "bond_lengths_ang": {"Si": [2.05]}, "height_over_the_clean_face's_outermost_heavy_atom_ang": 1.8, "binding_energy_eV": {"r²SCAN": 205.09, "HSE06": 205.12, "PBEsol": 205.01}, "shifts": [{"from": "free SiCl4's Cl bonded to Si", "eV": {"r²SCAN": -1.63, "HSE06": -1.6, "PBEsol": -1.69}, "initial-state_part_in_r²SCAN_eV": -0.72, "final-state_part_in_r²SCAN_eV": -0.91}], "in_r²SCAN": {"bader_charge_without_and_with_the_hole_e": [-0.76, 0.03], "species'_gain_of_bader_electrons_with_the_hole": 0.13, "range_of_the_like_atoms'_initial-state_shifts_from_this_one_eV": [-0.08, 0.03], "correction_for_the_hole's_images_already_included_eV": 3.12}}, {"line": "Hf 4f7/2", "atom": "Hf4", "which_is": "surface Hf bonded to 6 O, and to Cl of the species", "atoms_like_it_with_itself": 1, "bond_lengths_ang": {"O": [2.04, 2.06, 2.06, 2.15, 2.22, 2.44], "species Cl": [2.59]}, "height_over_the_clean_face's_outermost_heavy_atom_ang": -3.2, "binding_energy_eV": {"r²SCAN": 20.86, "HSE06": 20.85, "PBEsol": 20.48}, "shifts": [{"from": "the substrate's own line", "eV": {"r²SCAN": 0.33, "HSE06": 0.35, "PBEsol": 0.3}, "initial-state_part_in_r²SCAN_eV": 0.3, "final-state_part_in_r²SCAN_eV": 0.03}], "in_r²SCAN": {"bader_charge_without_and_with_the_hole_e": [2.62, 2.75], "correction_for_the_hole's_images_already_included_eV": 2.47}}, {"line": "O 1s", "atom": "O5", "which_is": "surface O bonded to Hf, and to Si of the species", "atoms_like_it_with_itself": 1, "bond_lengths_ang": {"Hf": [2.12], "species Si": [1.59]}, "hydrogen_bonds": ["accepted from O, 1.67 Å from the H"], "height_over_the_clean_face's_outermost_heavy_atom_ang": -1.1, "binding_energy_eV": {"r²SCAN": 536.11, "HSE06": 536.1, "PBEsol": 536.14}, "shifts": [{"from": "the substrate's own line", "eV": {"r²SCAN": 1.76, "HSE06": 1.75, "PBEsol": 1.63}, "initial-state_part_in_r²SCAN_eV": 0.99, "final-state_part_in_r²SCAN_eV": 0.77}], "in_r²SCAN": {"bader_charge_without_and_with_the_hole_e": [-1.5, -0.87], "correction_for_the_hole's_images_already_included_eV": 2.77}}, {"line": "O 1s", "atom": "O6", "which_is": "surface O bonded to 2 H and Hf", "atoms_like_it_with_itself": 1, "bond_lengths_ang": {"H": [0.96, 1.0], "Hf": [2.27]}, "hydrogen_bonds": ["donated to O, 1.67 Å from the H"], "height_over_the_clean_face's_outermost_heavy_atom_ang": -0.1, "binding_energy_eV": {"r²SCAN": 538.91, "HSE06": 538.94, "PBEsol": 538.75}, "shifts": [{"from": "the substrate's own line", "eV": {"r²SCAN": 4.56, "HSE06": 4.59, "PBEsol": 4.24}, "initial-state_part_in_r²SCAN_eV": 2.54, "final-state_part_in_r²SCAN_eV": 2.02}], "in_r²SCAN": {"bader_charge_without_and_with_the_hole_e": [-1.31, -0.94], "correction_for_the_hole's_images_already_included_eV": 2.83}}], "agreement_of_the_functionals": {"shifts_whose_sign_they_agree_on": 6, "shifts_whose_sign_they_disagree_on": 0, "their_mean_span": "0.12 eV, or 5% of the shifts' mean size"}, "clean_face's_top_atoms'_binding_energies_in_r²SCAN_eV": ["O bonded to H and 2 Hf, 2.6 Å deep: 535.39", "O bonded to H and 2 Hf, 1.3 Å deep: 536.52", "Hf bonded to 6 O, 3.3 Å deep: 20.79", "O bonded to H and Hf, 1.5 Å deep: 535.20", "Hf bonded to 7 O, 3.3 Å deep: 20.74", "O bonded to 3 Hf, 3.4 Å deep: 534.43", "O bonded to 4 Hf, 3.5 Å deep: 533.94", "O bonded to 4 Hf, 3.2 Å deep: 534.44"], "structure": {"about": "In Å, with z along the outward normal. The atoms with lines are numbered, and the rest of the species and the slab's nearest atoms follow.", "cell_ang": [[11.045, 0.0, 0.0], [-0.301, 10.819, 0.0], [0.0, 0.0, 25.0]], "atoms": ["Si1 0.00 0.00 0.00", "Cl2 -0.18 5.22 -1.17", "Cl3 -0.98 0.23 1.79", "Hf4 -0.75 3.77 -3.25", "O5 -1.08 -0.36 -1.12", "O6 -3.13 -1.75 -0.13", "Cl 0.97 1.75 -0.39", "Cl 1.37 -1.49 0.25", "H -2.74 -2.37 0.50", "H -2.37 -1.18 -0.46", "O -1.67 3.15 -4.96", "O 0.16 5.26 -4.35", "O 1.24 3.22 -3.24", "Hf -0.84 -0.66 -3.20", "O -2.38 3.33 -1.91", "O -2.22 5.40 -3.58", "Hf -4.18 -2.65 -1.93", "O -0.45 1.38 -3.60", "H -5.22 -0.42 -0.57", "H -2.46 6.45 -0.93", "O -2.55 -1.81 -2.80", "H -2.09 3.23 -1.00", "O -5.34 -0.90 -1.39", "O -3.42 6.43 -1.09", "O 1.17 -0.49 -2.94", "Hf 2.08 4.58 -4.59", "Hf -3.80 4.85 -2.50", "Hf -1.21 6.65 -4.95", "Hf -1.00 1.42 -5.76", "Hf 1.78 1.31 -3.78", "O 3.67 1.31 -2.69", "O -0.09 -2.56 -3.77"]}, "run_times": ["the ground state of a slab in VASP, in PBEsol and then r²SCAN and then HSE06, with its answer to a field (110 atoms): 2,088 s on 16 vCPUs (AMD EPYC).", "a core hole of a slab in VASP, in PBEsol and then r²SCAN and then HSE06, 6 runs (110 atoms): 1,210 to 1,675 s each on 16 vCPUs (AMD EPYC)."]}